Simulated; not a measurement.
{"formula": "BaMo3O10", "space_group": "P2_1/c", "property": "point defect", "of": {"defect": "K on Ba's site"}, "method": {"name": "r²SCAN supercell at one k-point, searched from several starting structures in PBEsol, relaxed in VASP, given its energies by single points in our DFT code, corrected for its size, and set against HSE06's band edges", "program": "VASP 6.6.1 for the supercells' structures, with our DFT code for their energies, our DFT code for the band edges and the permittivity, and pydefect 0.10.1 for the correction", "known_error": "Twenty-four acceptors' levels were 0.26 eV from measured ones on average, and mostly too deep; formation energies were 0.5 eV off for Schottky and Frenkel pairs, nearly all in halides, and a like calculation of neutral oxygen vacancies was 0.8 eV off. All those tests but the oxygen vacancies' had VASP's energies for the supercells, and not our DFT code's. The cells weren't relaxed again in our DFT code, which would usually change the energies only slightly."}, "notes": ["Charges from +3 to −1 were calculated, in a supercell of 112 atoms whose images lie 10.4 Å apart. There, at one mean-value k-point, away from Γ, VASP relaxed 18 defect structures with PBEsol, and then, with r²SCAN, the best at each charge that the defect held. A relaxation stops, often at its first step in the second functional, once it is predicted to gain under 4 meV more in the first or 8 meV in the second, and that gain is counted. One that runs out of steps may have up to 50 meV left. The size correction (after Kumagai and Oba) uses a static permittivity of 10 to 39 by axis.", "This K has no valence electron left to give once the defect's charge is −1, so at +3 the further holes are on the host's atoms. Only the nearest neighbours are listed, so longer bonds may be left out. In such a compound of Mo, HSE06's gap may be too wide as well as too narrow, and the levels' depths err with it. The edges' error also passes into the formation energies of charged states, and of those with a shallow or localised carrier.", "The remaining notes are on the crystal's structure and ground state.", "The gap in r²SCAN is typically 20 to 30% too narrow, by our tests."], "caution": "Some of these results are doubtful; see the notes after them.", "values": {"host_band_gap_eV": 3.76, "stable_charges": [3, -1], "further_charges_may_be_stable": true, "transition_levels": [{"charges": "+3/-1", "above_valence_band_eV": 1.39, "below_conduction_band_eV": 2.37}], "formation_energy_with_fermi_level_at_valence_band_top_eV": {"+3": -2.73, "+1": 0.28, "-1": 2.84}, "formation_energy_with_fermi_level_in_mid_gap_eV": null, "growth_for_these_energies": {"favours_the_defect": "most", "chemical_potentials_from_elements_at_0_K_eV": {"K": null, "Ba": null}, "in_equilibrium_with": null}}, "structure": {"cell": {"a": 7.064, "b": 7.571, "c": 15.137, "beta": 106.35}, "sites": [["Ba", "4e", 0.1779, 0.1278, 0.3165], ["Mo", "4e", 0.2818, 0.137, 0.6002], ["Mo", "4e", 0.3296, 0.6473, 0.6348], ["Mo", "4e", 0.3479, 0.6276, 0.4148], ["O", "4e", 0.1069, 0.1468, 0.6607], ["O", "4e", 0.111, 0.6113, 0.6617], ["O", "4e", 0.1466, 0.1297, 0.4877], ["O", "4e", 0.189, 0.6152, 0.3066], ["O", "4e", 0.1961, 0.6359, 0.4909], ["O", "4e", 0.3439, 0.6128, 0.1195], ["O", "4e", 0.3663, 0.1205, 0.1149], ["O", "4e", 0.4332, 0.6394, 0.9157], ["O", "4e", 0.4318, 0.1128, 0.929], ["O", "4e", 0.4954, 0.135, 0.7577]], "relaxed_in": "r²SCAN", "starting_structure": "a calculated one from the Alexandria database"}, "ground_state": {"method": "r²SCAN", "program": "our DFT code", "energy_above_hull_meV_per_atom": 6, "magnetic_order": "none"}, "notes_on_the_results": {"notes": ["Aligned by the mean electrostatic potential, HSE06's valence-band top lies 0.71 eV below r²SCAN's, and its conduction-band bottom 0.31 eV above r²SCAN's, whose gap is 2.75 eV with the supercell's settings. Unless it is said below, a deep level stays put while those edges move, so its depth changes by that edge's shift.", "The formation energies and levels are from single points in our DFT code with r²SCAN, at the same k-point, on the structures that VASP relaxed: the perfect cell's and the defect's at charges of +3, +2, +1, 0 and −1, and also as the trapped hole distorts it. The elements' energies are our DFT code's too, as the chemical potentials are. The structures, the spins and the orbitals that decide which states count are VASP's. So are r²SCAN's own gap and band edges above.", "The level (+3/−1) is where those two charges cross, but the charge +2 may be stable between them, since its electron might trap itself in so polar a crystal, and no distortion that would trap it was calculated. Whatever that state's energy, the charges +3 and +1 cross 1.50 eV above the valence-band top and 2.26 eV below the conduction-band bottom. The charge of −1 may not be stable at all, since the state at a charge of +2 may lie lower.", "At a charge of −1, it has 10 O at 2.68 to 3.30 Å, where Ba had 10 O at 2.66 to 3.24 Å. At a charge of +3, it has 9 O at 2.65 to 3.22 Å, where Ba had 10 O at 2.66 to 3.24 Å (of which 1 O is now 3.48 Å away), and lies 0.3 Å off the site, and one O atom has moved 1.9 Å off its site, and two O have formed a bond of 1.43 Å.", "At a charge of +1 it or the atoms near it can rearrange, but the best such structure that was found misses being stable by 0.22 eV where it comes nearest: it has 10 O at 2.78 to 3.30 Å, where Ba had 10 O at 2.66 to 3.24 Å, and one O atom has moved 1.3 Å off its site, and two O have formed a bond of 1.47 Å.", "These energies put the crystal 6 meV per atom above its competing phases of other formulas, which is within the functional's error, so it is taken as level with them, which narrows the chemical potentials' range or fixes them.", "These further numbers aren't settled. A state at a charge of +2 isn't counted, since this method can't put a further, loosely held hole on the same footing as the trapped first one. If it is counted, then by r²SCAN's own states, at +3, +2, +1, 0 and −1, without the trapped one, (+3/−1) lies 1.39 eV above the valence-band top, and the metastable (+3/+2) lies 1.61 eV above the valence-band top. The distortion that traps the hole costs 1.29 eV, so that its light would peak at 1.60 eV.", "O₂ is taken as no richer than at 1000 K and 1 bar, and all else is at 0 K. With the Fermi level near enough to the valence-band top, or near enough to the conduction-band bottom, its energy is below zero, so it would form until it had pushed the Fermi level back.", "A further or more stable competing phase may rule out the chemical potentials that this study found for its formation energies, so those potentials aren't given. That would shift all its formation energies alike, by up to some tenths of an eV, so some of them aren't given. The transition levels don't depend on the chemical potentials."]}, "run_times": {"this_property": ["Our DFT code, r²SCAN single point (56 atoms, 18 k-points): 12 s on 16 vCPUs (AMD EPYC).", "Our DFT code, HSE06 single point with band energies (56 atoms, 18 k-points, bands at 2 k-points): 11 min on 32 vCPUs (AMD EPYC).", "Our DFT code, r²SCAN single point with band energies (56 atoms, 24 k-points, bands at 4 k-points): 20 s on 16 vCPUs (AMD EPYC).", "Our DFT code, r²SCAN DFPT Γ-point phonons, permittivity and Born charges with their ground state (56 atoms, 24 k-points, further k-points of its own for the field's response): 6.3 min on 16 vCPUs (AMD EPYC).", "pydefect, finite-size charge corrections, 30 runs: 2 to 7 s each on 4 vCPUs, summing to 1.8 min.", "Our DFT code, r²SCAN single point, 7 runs (112 atoms, 1 k-point): from 46 s (charged cell) to 5.7 min (spin-polarised, charged cell) on 4 vCPUs (Intel Xeon), summing to 17 min.", "Our DFT code, r²SCAN single point with band energies (56 atoms, 24 k-points, bands at 12 k-points): 3.3 min on 4 vCPUs (Intel Xeon).", "Its runs, timed or not, include those on the perfect crystal, and any on an element, but not those behind its hull of competing phases."]}}